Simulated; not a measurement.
{"formula": "HfPd9Sn2", "space_group": "P4/mmm", "property": "electric field gradients and quadrupole couplings", "method": {"name": "r²SCAN", "program": "our DFT code", "known_error": "In our tests on 74 crystals, 83 quadrupole couplings of various elements lay typically 10% from the measured ones, and within 25% four times in five, though small ones can be far off."}, "notes": ["The gradients are for atoms at rest. Vzz is the tensor's principal value of largest size. A coupling is the size of eQVzz/h, for the isotope's tabulated quadrupole moment Q (Stone, IAEA, INDC(NDS)-0833, 2021). A site's number counts its element's sites in the structure's order.", "Spin–orbit coupling is left out, which can move the gradients at and beside Hf and Sn. In our tests it moved some heavy elements' by next to nothing, and Bi's in Bi₂Se₃ by over half."], "caution": "Some of these results are doubtful; see the notes after them.", "structure": {"cell": {"a": 3.996, "c": 11.982}, "sites": [["Hf", "1a", 0, 0, 0], ["Pd", "1c", 0.5, 0.5, 0], ["Pd", "2e", 0, 0.5, 0.5], ["Pd", "2h", 0.5, 0.5, 0.3327], ["Pd", "4i", 0, 0.5, 0.1633], ["Sn", "2g", 0, 0, 0.3333]], "relaxed_in": "r²SCAN", "starting_structure": "a calculated one from the Alexandria database"}, "values": {"sites": {"Hf": {"Vzz_1e21_V_per_m2": 1.47, "asymmetry": 0.0, "Vzz_axis": "along c", "isotope": "177Hf", "quadrupole_coupling_size_MHz": 119, "highest_NQR_line_MHz": 25.6}, "Pd1": {"Vzz_1e21_V_per_m2": -9.18, "asymmetry": 0.0, "isotope": "105Pd", "quadrupole_coupling_size_MHz": 146, "highest_NQR_line_MHz": 43.9}, "Pd2": {"Vzz_1e21_V_per_m2": -8.96, "asymmetry": 0.02, "isotope": "105Pd", "quadrupole_coupling_size_MHz": 143, "highest_NQR_line_MHz": 42.9}, "Pd3": {"Vzz_1e21_V_per_m2": -8.68, "asymmetry": 0.0, "isotope": "105Pd", "quadrupole_coupling_size_MHz": 138, "highest_NQR_line_MHz": 41.5}, "Pd4": {"Vzz_1e21_V_per_m2": -9.12, "asymmetry": 0.07, "isotope": "105Pd", "quadrupole_coupling_size_MHz": 146, "highest_NQR_line_MHz": 43.6}, "Sn": {"Vzz_1e21_V_per_m2": 0.51, "asymmetry": 0.0}}}, "ground_state": {"method": "r²SCAN", "program": "our DFT code", "energy_above_hull_meV_per_atom": 0, "magnetic_order": "none"}, "notes_on_the_results": {"notes": ["The gradient at Pd1, Pd2, Pd3 and Pd4 is what is left of large parts that cancel. In our repeats of gradients over 0.3 × 10²¹ V/m² that passed our other checks, our DFT code's and VASP's sizes differed by over a quarter at 3 of 36 sites of Pd and 12 of 55 of Pt.", "At Pd1, Pd2, Pd3, Pd4 and Sn, a coarser mesh of k-points may change the gradient by up to a quarter, or by 0.04 × 10²¹ V/m² where it is small."]}, "run_times": {"this_property": ["Our DFT code, r²SCAN single point with electric field gradients (12 atoms, 968 k-points): 14 s on 16 vCPUs (AMD EPYC).", "Our DFT code, r²SCAN single point with electric field gradients (12 atoms, 486 k-points): 25 s on 4 vCPUs (AMD EPYC).", "Together these used 5.4 vCPU-minutes."]}}